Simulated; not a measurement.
{"formula": "K3NaHf2S6", "space_group": "C2/m", "property": "orbital make-up of the electronic states", "method": {"name": "r²SCAN, with Löwdin's projections of the states", "program": "our DFT code", "known_error": "In our tests on 61 crystals, our DFT code and VASP agreed within 0.05 eV on a centre and 1 point on a share nine times in ten, but another choice of orbitals often changes a share by 10 to 60% of itself, and typically moves a centre by 0.1 eV, or by 0.3 for an early metal's d and 0.7 for a metal's p."}, "notes": ["Our DFT code projects the states on free atoms' orbitals, made orthogonal by Löwdin's method, and our own script averages over energy, so counts and shares are approximate.", "A shell's centre is the mean energy of the middle 80% of its filled states, over all its element's atoms, and its marks are the means around their 10% and 90% points. Its count includes its share of the bonds, so a formally empty shell has one too.", "Energies are from the valence-band top, and states are counted down to −17 eV. A shell may have gaps between its marks, so its centre is a mean and needn't be a level. Weight in a distant band can pull a mark far out, and the centre too.", "The shares of the highest filled and the lowest empty state are means over any states that are degenerate with them. Those within 0.3 eV can differ, since a flatter band nearby can outweigh that state.", "The rest of the states lies in shells that aren't named, such as most elements' outer s, or in no orbital, as between the atoms. Most metals' empty p shells aren't projected on, so their neighbours' counts and shares take in part of that weight.", "These states are calculated without spin–orbit coupling, which would split Hf 5d.", "The remaining notes are on the crystal's structure and ground state.", "The gap in r²SCAN is typically 20 to 30% too narrow, by our tests."], "values": {"filled_shells": {"K 3p": {"electrons_per_atom": 6.0, "centre_eV": -13.09, "lower_mark_eV": -13.3, "upper_mark_eV": -12.7}, "Hf 5d": {"electrons_per_atom": 2.5, "centre_eV": null, "lower_mark_eV": null, "upper_mark_eV": -1.2}, "S 3p": {"electrons_per_atom": 5.0, "centre_eV": -1.68, "lower_mark_eV": -3.1, "upper_mark_eV": -0.4}}, "shares_within_0.3_eV_of_the_valence_band_top_percent": {"S 3p": 96, "Hf 5d": 2, "the rest": 2}, "shares_within_0.3_eV_of_the_conduction_band_bottom_percent": {"Hf 5d": 71, "S 3p": 13, "the rest": 16}, "shares_of_the_highest_filled_state_percent": {"S 3p": 97, "Hf 5d": 1, "the rest": 2}, "shares_of_the_lowest_empty_state_percent": {"Hf 5d": 64, "S 3p": 11, "the rest": 25}}, "structure": {"cell": {"a": 6.739, "b": 11.68, "c": 7.591, "beta": 107.24}, "sites": [["K", "2a", 0, 0, 0], ["K", "4g", 0, 0.3443, 0], ["Na", "2d", 0, 0.5, 0.5], ["Hf", "4h", 0, 0.1678, 0.5], ["S", "4i", 0.2006, 0, 0.6936], ["S", "8j", 0.2506, 0.1831, 0.302]], "relaxed_in": "r²SCAN", "starting_structure": "a calculated one from the Open Quantum Materials Database"}, "ground_state": {"method": "r²SCAN", "program": "our DFT code", "energy_above_hull_meV_per_atom": 0, "magnetic_order": "none"}, "notes_on_the_results": {"notes": ["Part of Hf 5d lies far down, among the s bands, which pull its lower mark down to −10.9 eV, and can pull its centre too, which comes out at −3.20 eV, so neither is given as a value.", "The highest energy at which K 3p holds most of the states is −12.91 eV, and the next band begins 0.45 eV above that."]}, "run_times": {"this_property": ["Our DFT code, r²SCAN single point with density of states (12 atoms, 100 k-points, 800-point k-mesh for the density of states): 47 s on 16 vCPUs (Intel Xeon)."]}}